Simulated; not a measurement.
{"material": "amorphous B₀.₆Si₀.₄O₁.₂₄N₀.₃₁ on 4H-SiC", "family": "amorphous insulators on GaN and silicon carbide", "design": {"channel": "4H-SiC", "host": "B", "guest": "Si", "share": 0.4, "nitrogen": 0.2}, "what": "one periodic stack of amorphous B₀.₆Si₀.₄O₁.₂₄N₀.₃₁ and 4H-SiC(0001), with two interfaces", "formula": "B29C120H24N17O68Si139", "method": "Quenched from the melt with the learned potential PET-MAD, and partly relaxed in r²SCAN with the channel's inner planes held. The barriers use this stack's line-up, HSE06 edges for the channel, and dielectric-dependent PBE0 edges for the vibrating glass. The channel is two mirrored halves, whose backs are capped with hydrogen and face each other across a gap.", "check_against_measurements": {"summary": "Barriers for holes were compared with 18 photoemission values from three groups, mostly of simple oxides on GaN. A change of insulator within one group's values was 0.63 eV off, against 1.03 eV for predicting no change, but among the metal oxides alone it was hardly better than predicting no change. Barriers for electrons failed the same check (1.6 eV off, no better than no change), and oxynitrides, the interface's own dipole and the other properties are unchecked.", "properties": {"barrier for holes": {"bar": "missed, with an error in a change of 0.63 eV, where 0.5 was allowed and predicting no change gives 1.03", "least_change_taken_as_resolved": "0.65 eV"}}, "failed": {"barrier for electrons": "an error in a change of 1.63 eV, against a bar of 0.50 and 1.60 for predicting no change"}}, "known_limit": "Against 12 measured cases on GaN and SiC, ten of this method's conduction edges were within about 0.8 eV, as often high as low. MgO's was about 3 eV too low, and that of an oxide of Al and Ti 1.5 eV too high. So a change in the barrier for electrons between insulators was no better than predicting none.", "caveats": ["By our own rule, a cell is partly crystallised if its cations' strongest Bragg peak is over half a perfect crystal's. Glassy ones have 0.15 to 0.4 of it, and some lie between.", "The hybrid's gaps of these glasses can miss those of real films by about 2 eV either way. Silica's is 9.9 eV against a measured 8.9 (Afanas'ev and Stesmans, 2000), and MgO's barriers on GaN are 2.3 eV for holes and 0.1 for electrons, against a measured 1.2 and 2.8 (Supardan and colleagues, 2019)."], "quench_ps": 13.8, "partly_crystallised": false, "strongest_bragg_peak_of_the_cations": 0.242, "barriers_ev": {"electrons": 2.816, "holes": 2.302}, "r2scan_gap_at_one_k_point_ev": 0.796, "largest_force_left_ev_angstrom": 0.1, "structure_from_learned_potential": {"lattice_angstrom": [[9.228, 5.328, 0.0], [-9.228, 5.328, 0.0], [0.0, 0.0, 46.383]], "sites_fractional": [["Si", 0.0033, 0.5024, 0.5895], ["Si", 0.1681, 0.8344, 0.5906], ["Si", 0.9938, 0.0018, 0.5907], ["Si", 0.1677, 0.335, 0.5902], ["Si", 0.3359, 0.6699, 0.5891], ["Si", 0.33, 0.1675, 0.5932], ["Si", 0.503, 0.5018, 0.5927], ["Si", 0.6704, 0.8378, 0.5905], ["Si", 0.499, 0.9984, 0.5915], ["Si", 0.6704, 0.3408, 0.5909], ["Si", 0.8438, 0.6696, 0.5907], ["Si", 0.8208, 0.1677, 0.5936], ["C", 0.1682, 0.668, 0.5758], ["C", 0.3336, 0.0017, 0.5785], ["C", 0.1646, 0.1663, 0.5778], ["C", 0.3368, 0.502, 0.5776], ["C", 0.5036, 0.8356, 0.5766], ["C", 0.4995, 0.3344, 0.5788], ["C", 0.6717, 0.6684, 0.579], ["C", 0.831, 0.0066, 0.5772], ["C", 0.6611, 0.1684, 0.5776], ["C", 0.8358, 0.5023, 0.5758], ["C", 0.0032, 0.8389, 0.5771], ["C", 0.9957, 0.3305, 0.5788], ["Si", 0.1665, 0.6668, 0.5359], ["Si", 0.3333, 0.0005, 0.5372], ["Si", 0.1662, 0.1661, 0.5369], ["Si", 0.3343, 0.5004, 0.5367], ["Si", 0.501, 0.8342, 0.5363], ["Si", 0.4997, 0.3332, 0.5373], ["Si", 0.6676, 0.6666, 0.5372], ["Si", 0.8328, 0.0021, 0.5367], ["Si", 0.6655, 0.1667, 0.5368], ["Si", 0.8336, 0.5005, 0.536], ["Si", 0.0007, 0.8343, 0.5365], ["Si", 0.9983, 0.3319, 0.5371], ["C", 0.1667, 0.5, 0.5231], ["C", 0.3333, 0.8333, 0.5231], ["C", 0.1667, 1.0, 0.5231], ["C", 0.3333, 0.3333, 0.5231], ["C", 0.5, 0.6667, 0.5231], ["C", 0.5, 0.1667, 0.5231], ["C", 0.6667, 0.5, 0.5231], ["C", 0.8333, 0.8333, 0.5231], ["C", 0.6667, 1.0, 0.5231], ["C", 0.8333, 0.3333, 0.5231], ["C", 0.0, 0.6667, 0.5231], ["C", 0.0, 0.1667, 0.5231], ["Si", 0.1667, 0.5, 0.4823], ["Si", 0.3333, 0.8333, 0.4823], ["Si", 0.1667, 1.0, 0.4823], ["Si", 0.3333, 0.3333, 0.4823], ["Si", 0.5, 0.6667, 0.4823], ["Si", 0.5, 0.1667, 0.4823], ["Si", 0.6667, 0.5, 0.4823], ["Si", 0.8333, 0.8333, 0.4823], ["Si", 0.6667, 1.0, 0.4823], ["Si", 0.8333, 0.3333, 0.4823], ["Si", 0.0, 0.6667, 0.4823], ["Si", 0.0, 0.1667, 0.4823], ["C", 0.1667, 0.6667, 0.4687], ["C", 0.3333, 0.0, 0.4687], ["C", 0.1667, 0.1667, 0.4687], ["C", 0.3333, 0.5, 0.4687], ["C", 0.5, 0.8333, 0.4687], ["C", 0.5, 0.3333, 0.4687], ["C", 0.6667, 0.6667, 0.4687], ["C", 0.8333, 0.0, 0.4687], ["C", 0.6667, 0.1667, 0.4687], ["C", 0.8333, 0.5, 0.4687], ["C", 0.0, 0.8333, 0.4687], ["C", 0.0, 0.3333, 0.4687], ["Si", 0.1667, 0.6667, 0.428], ["Si", 0.3333, 0.0, 0.428], ["Si", 0.1667, 0.1667, 0.428], ["Si", 0.3333, 0.5, 0.428], ["Si", 0.5, 0.8333, 0.428], ["Si", 0.5, 0.3333, 0.428], ["Si", 0.6667, 0.6667, 0.428], ["Si", 0.8333, 0.0, 0.428], ["Si", 0.6667, 0.1667, 0.428], ["Si", 0.8333, 0.5, 0.428], ["Si", 0.0, 0.8333, 0.428], ["Si", 0.0, 0.3333, 0.428], ["C", 1.0, 0.5, 0.4145], ["C", 0.1667, 0.8333, 0.4145], ["C", 0.0, 0.0, 0.4145], ["C", 0.1667, 0.3333, 0.4145], ["C", 0.3333, 0.6667, 0.4145], ["C", 0.3333, 0.1667, 0.4145], ["C", 0.5, 0.5, 0.4145], ["C", 0.6667, 0.8333, 0.4145], ["C", 0.5, 1.0, 0.4145], ["C", 0.6667, 0.3333, 0.4145], ["C", 0.8333, 0.6667, 0.4145], ["C", 0.8333, 0.1667, 0.4145], ["Si", 1.0, 0.5, 0.3737], ["Si", 0.1667, 0.8333, 0.3737], ["Si", 0.0, 0.0, 0.3737], ["Si", 0.1667, 0.3333, 0.3737], ["Si", 0.3333, 0.6667, 0.3737], ["Si", 0.3333, 0.1667, 0.3737], ["Si", 0.5, 0.5, 0.3737], ["Si", 0.6667, 0.8333, 0.3737], ["Si", 0.5, 1.0, 0.3737], ["Si", 0.6667, 0.3333, 0.3737], ["Si", 0.8333, 0.6667, 0.3737], ["Si", 0.8333, 0.1667, 0.3737], ["C", 0.1667, 0.6667, 0.3601], ["C", 0.3333, 0.0, 0.3601], ["C", 0.1667, 0.1667, 0.3601], ["C", 0.3333, 0.5, 0.3601], ["C", 0.5, 0.8333, 0.3601], ["C", 0.5, 0.3333, 0.3601], ["C", 0.6667, 0.6667, 0.3601], ["C", 0.8333, 0.0, 0.3601], ["C", 0.6667, 0.1667, 0.3601], ["C", 0.8333, 0.5, 0.3601], ["C", 0.0, 0.8333, 0.3601], ["C", 0.0, 0.3333, 0.3601], ["H", 0.1667, 0.6667, 0.337], ["H", 0.3333, 0.0, 0.337], ["H", 0.1667, 0.1667, 0.337], ["H", 0.3333, 0.5, 0.337], ["H", 0.5, 0.8333, 0.337], ["H", 0.5, 0.3333, 0.337], ["H", 0.6667, 0.6667, 0.337], ["H", 0.8333, 0.0, 0.337], ["H", 0.6667, 0.1667, 0.337], ["H", 0.8333, 0.5, 0.337], ["H", 0.0, 0.8333, 0.337], ["H", 0.0, 0.3333, 0.337], ["Si", 0.9991, 0.5019, 0.001], ["Si", 0.1623, 0.8297, 0.0023], ["Si", 0.9965, 0.9927, 0.9991], ["Si", 0.1614, 0.3303, 0.9979], ["Si", 0.3308, 0.6702, 0.9997], ["Si", 0.3297, 0.1612, 0.0005], ["Si", 0.5, 0.5006, 0.0068], ["Si", 0.6737, 0.8324, 0.9972], ["Si", 0.4971, 0.0038, 0.9996], ["Si", 0.6706, 0.3337, 0.0008], ["Si", 0.8359, 0.6676, 0.0013], ["Si", 0.8253, 0.1606, 0.0014], ["C", 0.1664, 0.6649, 0.0152], ["C", 0.3305, 0.997, 0.0143], ["C", 0.1643, 0.1657, 0.0118], ["C", 0.3308, 0.4995, 0.012], ["C", 0.5037, 0.8354, 0.0108], ["C", 0.4992, 0.3319, 0.0126], ["C", 0.667, 0.6661, 0.014], ["C", 0.8331, 0.998, 0.0135], ["C", 0.6628, 0.1659, 0.0153], ["C", 0.8323, 0.4997, 0.0145], ["C", 0.9994, 0.833, 0.0158], ["C", 0.9971, 0.3317, 0.0124], ["Si", 0.1666, 0.6666, 0.055], ["Si", 0.3327, 0.9991, 0.0547], ["Si", 0.1652, 0.1658, 0.0536], ["Si", 0.3322, 0.4999, 0.0545], ["Si", 0.5015, 0.8346, 0.0532], ["Si", 0.5001, 0.3326, 0.0548], ["Si", 0.6674, 0.6676, 0.055], ["Si", 0.833, 0.9993, 0.054], ["Si", 0.666, 0.1662, 0.055], ["Si", 0.8336, 0.5001, 0.0547], ["Si", 0.0001, 0.8336, 0.0551], ["Si", 0.9994, 0.3328, 0.0539], ["C", 0.1667, 0.5, 0.0677], ["C", 0.3333, 0.8333, 0.0677], ["C", 0.1667, 1.0, 0.0677], ["C", 0.3333, 0.3333, 0.0677], ["C", 0.5, 0.6667, 0.0677], ["C", 0.5, 0.1667, 0.0677], ["C", 0.6667, 0.5, 0.0677], ["C", 0.8333, 0.8333, 0.0677], ["C", 0.6667, 1.0, 0.0677], ["C", 0.8333, 0.3333, 0.0677], ["C", 0.0, 0.6667, 0.0677], ["C", 0.0, 0.1667, 0.0677], ["Si", 0.1667, 0.5, 0.1086], ["Si", 0.3333, 0.8333, 0.1086], ["Si", 0.1667, 1.0, 0.1086], ["Si", 0.3333, 0.3333, 0.1086], ["Si", 0.5, 0.6667, 0.1086], ["Si", 0.5, 0.1667, 0.1086], ["Si", 0.6667, 0.5, 0.1086], ["Si", 0.8333, 0.8333, 0.1086], ["Si", 0.6667, 1.0, 0.1086], ["Si", 0.8333, 0.3333, 0.1086], ["Si", 0.0, 0.6667, 0.1086], ["Si", 0.0, 0.1667, 0.1086], ["C", 0.1667, 0.6667, 0.1222], ["C", 0.3333, 0.0, 0.1222], ["C", 0.1667, 0.1667, 0.1222], ["C", 0.3333, 0.5, 0.1222], ["C", 0.5, 0.8333, 0.1222], ["C", 0.5, 0.3333, 0.1222], ["C", 0.6667, 0.6667, 0.1222], ["C", 0.8333, 0.0, 0.1222], ["C", 0.6667, 0.1667, 0.1222], ["C", 0.8333, 0.5, 0.1222], ["C", 0.0, 0.8333, 0.1222], ["C", 0.0, 0.3333, 0.1222], ["Si", 0.1667, 0.6667, 0.1629], ["Si", 0.3333, 0.0, 0.1629], ["Si", 0.1667, 0.1667, 0.1629], ["Si", 0.3333, 0.5, 0.1629], ["Si", 0.5, 0.8333, 0.1629], ["Si", 0.5, 0.3333, 0.1629], ["Si", 0.6667, 0.6667, 0.1629], ["Si", 0.8333, 0.0, 0.1629], ["Si", 0.6667, 0.1667, 0.1629], ["Si", 0.8333, 0.5, 0.1629], ["Si", 0.0, 0.8333, 0.1629], ["Si", 0.0, 0.3333, 0.1629], ["C", 1.0, 0.5, 0.1763], ["C", 0.1667, 0.8333, 0.1763], ["C", 0.0, 0.0, 0.1763], ["C", 0.1667, 0.3333, 0.1763], ["C", 0.3333, 0.6667, 0.1763], ["C", 0.3333, 0.1667, 0.1763], ["C", 0.5, 0.5, 0.1763], ["C", 0.6667, 0.8333, 0.1763], ["C", 0.5, 1.0, 0.1763], ["C", 0.6667, 0.3333, 0.1763], ["C", 0.8333, 0.6667, 0.1763], ["C", 0.8333, 0.1667, 0.1763], ["Si", 1.0, 0.5, 0.2171], ["Si", 0.1667, 0.8333, 0.2171], ["Si", 0.0, 0.0, 0.2171], ["Si", 0.1667, 0.3333, 0.2171], ["Si", 0.3333, 0.6667, 0.2171], ["Si", 0.3333, 0.1667, 0.2171], ["Si", 0.5, 0.5, 0.2171], ["Si", 0.6667, 0.8333, 0.2171], ["Si", 0.5, 1.0, 0.2171], ["Si", 0.6667, 0.3333, 0.2171], ["Si", 0.8333, 0.6667, 0.2171], ["Si", 0.8333, 0.1667, 0.2171], ["C", 0.1667, 0.6667, 0.2307], ["C", 0.3333, 0.0, 0.2307], ["C", 0.1667, 0.1667, 0.2307], ["C", 0.3333, 0.5, 0.2307], ["C", 0.5, 0.8333, 0.2307], ["C", 0.5, 0.3333, 0.2307], ["C", 0.6667, 0.6667, 0.2307], ["C", 0.8333, 0.0, 0.2307], ["C", 0.6667, 0.1667, 0.2307], ["C", 0.8333, 0.5, 0.2307], ["C", 0.0, 0.8333, 0.2307], ["C", 0.0, 0.3333, 0.2307], ["H", 0.1667, 0.6667, 0.2538], ["H", 0.3333, 0.0, 0.2538], ["H", 0.1667, 0.1667, 0.2538], ["H", 0.3333, 0.5, 0.2538], ["H", 0.5, 0.8333, 0.2538], ["H", 0.5, 0.3333, 0.2538], ["H", 0.6667, 0.6667, 0.2538], ["H", 0.8333, 0.0, 0.2538], ["H", 0.6667, 0.1667, 0.2538], ["H", 0.8333, 0.5, 0.2538], ["H", 0.0, 0.8333, 0.2538], ["H", 0.0, 0.3333, 0.2538], ["Si", 0.3392, 0.9214, 0.9001], ["O", 0.8936, 0.7242, 0.6887], ["O", 0.7867, 0.1451, 0.9671], ["N", 0.71, 0.8186, 0.9619], ["B", 0.5464, 0.3892, 0.8457], ["B", 0.4085, 0.5992, 0.8103], ["B", 0.633, 0.8108, 0.9362], ["O", 0.4939, 0.324, 0.6615], ["O", 0.971, 0.0219, 0.7874], ["B", 0.3485, 0.2025, 0.6572], ["N", 0.1222, 0.5254, 0.7032], ["N", 0.2485, 0.2535, 0.6736], ["N", 0.1623, 0.7985, 0.6282], ["O", 0.202, 0.7385, 0.7628], ["O", 0.7835, 0.3472, 0.8202], ["O", 0.4204, 0.3615, 0.8606], ["O", 0.1353, 0.9472, 0.7652], ["B", 0.9247, 0.1099, 0.802], ["Si", 0.8385, 0.364, 0.6417], ["B", 0.6399, 0.2546, 0.8166], ["N", 0.9946, 0.3085, 0.9237], ["O", 0.5282, 0.0108, 0.7548], ["O", 0.7741, 0.7751, 0.7441], ["O", 0.1625, 0.7257, 0.8354], ["O", 0.5031, 0.6936, 0.9294], ["O", 0.726, 0.1064, 0.8676], ["O", 0.3448, 0.692, 0.6238], ["O", 0.9795, 0.9616, 0.9648], ["O", 0.437, 0.3912, 0.7432], ["B", 0.8595, 0.8239, 0.9522], ["O", 0.6982, 0.9156, 0.9152], ["O", 0.3104, 0.1652, 0.6274], ["O", 0.6941, 0.853, 0.6257], ["O", 0.9597, 0.02, 0.7349], ["Si", 0.8846, 0.131, 0.8585], ["O", 0.1786, 0.3439, 0.6247], ["O", 0.0676, 0.9626, 0.6792], ["O", 0.7233, 0.9672, 0.7486], ["O", 0.9984, 0.5272, 0.9661], ["O", 0.0068, 0.676, 0.919], ["B", 0.5025, 0.1508, 0.685], ["O", 0.4517, 0.1787, 0.7653], ["N", 0.8805, 0.8173, 0.9183], ["N", 0.3156, 0.6598, 0.8038], ["O", 0.0293, 0.3205, 0.6695], ["Si", 0.4269, 0.2375, 0.7347], ["O", 0.823, 0.8814, 0.6678], ["O", 0.3192, 0.0176, 0.9248], ["O", 0.2951, 0.7527, 0.6742], ["O", 0.5938, 0.1373, 0.7989], ["Si", 0.2117, 0.9965, 0.6962], ["O", 0.2417, 0.4925, 0.9219], ["O", 0.1864, 0.8615, 0.7161], ["O", 0.9623, 0.7431, 0.874], ["B", 0.7529, 0.6075, 0.6912], ["O", 0.4005, 0.485, 0.7943], ["N", 0.4944, 0.0366, 0.9623], ["N", 0.8562, 0.6861, 0.9652], ["O", 0.9368, 0.2366, 0.794], ["B", 0.5251, 0.1087, 0.7727], ["O", 0.0664, 0.9113, 0.8304], ["Si", 0.109, 0.0787, 0.7539], ["Si", 0.1132, 0.8051, 0.7474], ["N", 0.492, 0.9809, 0.6296], ["Si", 0.9299, 0.9186, 0.8177], ["B", 0.3778, 0.0627, 0.9509], ["B", 0.6454, 0.0991, 0.8907], ["B", 0.004, 0.418, 0.6839], ["O", 0.4782, 0.7719, 0.7556], ["O", 0.2985, 0.5312, 0.6691], ["O", 0.678, 0.3212, 0.9655], ["B", 0.5569, 0.4613, 0.652], ["Si", 0.3284, 0.8178, 0.6409], ["N", 0.2396, 0.1372, 0.7222], ["Si", 0.3097, 0.6748, 0.7665], ["Si", 0.1045, 0.8183, 0.8531], ["O", 0.7914, 0.7573, 0.816], ["N", 0.2523, 0.5099, 0.7498], ["O", 0.9682, 0.3022, 0.8496], ["Si", 0.0006, 0.6726, 0.9535], ["O", 0.5112, 0.6575, 0.8315], ["O", 0.1954, 0.2351, 0.771], ["N", 0.9963, 0.5147, 0.6271], ["B", 0.0182, 0.6642, 0.6295], ["B", 0.2879, 0.2811, 0.8517], ["O", 0.9288, 0.0547, 0.8838], ["O", 0.6137, 0.1419, 0.6714], ["Si", 0.3184, 0.403, 0.764], ["B", 0.2174, 0.2421, 0.703], ["B", 0.6236, 0.095, 0.6439], ["O", 0.3354, 0.1469, 0.9657], ["O", 0.5414, 0.2745, 0.8322], ["B", 0.8173, 0.6768, 0.7366], ["O", 0.1493, 0.8114, 0.9673], ["N", 0.8708, 0.0348, 0.8287], ["B", 0.1797, 0.6343, 0.8173], ["O", 0.7005, 0.3701, 0.6261], ["O", 0.9591, 0.9861, 0.6256], ["Si", 0.339, 0.658, 0.9312], ["O", 0.1608, 0.3391, 0.9631], ["O", 0.7222, 0.562, 0.7194], ["N", 0.3537, 0.0757, 0.6742], ["N", 0.7139, 0.1947, 0.9158], ["B", 0.9291, 0.8564, 0.6779], ["O", 0.312, 0.6712, 0.9653], ["O", 0.6583, 0.5258, 0.8467], ["O", 0.307, 0.7658, 0.9123], ["B", 0.1315, 0.378, 0.9361], ["B", 0.948, 0.7462, 0.904], ["Si", 0.6639, 0.1719, 0.9516], ["O", 0.7211, 0.785, 0.869], ["B", 0.8259, 0.9102, 0.6392], ["B", 0.5787, 0.9153, 0.7531], ["O", 0.1623, 0.3178, 0.7171], ["B", 0.2435, 0.6099, 0.6817], ["O", 0.8762, 0.4129, 0.6763], ["O", 0.5322, 0.2215, 0.7118], ["Si", 0.9358, 0.3492, 0.8183], ["Si", 0.1922, 0.3621, 0.6586], ["Si", 0.8121, 0.8934, 0.8955], ["N", 0.7767, 0.18, 0.631], ["O", 0.9417, 0.6864, 0.7474], ["B", 0.8644, 0.2586, 0.9172], ["O", 0.8958, 0.6789, 0.6252], ["O", 0.0571, 0.5085, 0.8101], ["O", 0.5102, 0.5027, 0.6278], ["O", 0.2373, 0.9175, 0.8743], ["B", 0.177, 0.4532, 0.7228], ["O", 0.1617, 0.2109, 0.8442], ["O", 0.5024, 0.0095, 0.889], ["B", 0.8183, 0.9187, 0.7423], ["O", 0.6659, 0.5666, 0.6681], ["Si", 0.6683, 0.6818, 0.8411]]}, "structure_after_r2scan": {"lattice_angstrom": [[9.228, 5.328, 0.0], [-9.228, 5.328, 0.0], [0.0, 0.0, 46.383]], "sites_fractional": [["Si", 0.0035, 0.5018, 0.5892], ["Si", 0.1677, 0.8336, 0.5905], ["Si", 0.9942, 0.0009, 0.5903], ["Si", 0.1675, 0.3342, 0.59], ["Si", 0.3358, 0.6692, 0.5889], ["Si", 0.3298, 0.1666, 0.5926], ["Si", 0.5023, 0.5006, 0.5923], ["Si", 0.6704, 0.8366, 0.5902], ["Si", 0.4991, 0.9974, 0.5911], ["Si", 0.6701, 0.34, 0.5904], ["Si", 0.8432, 0.6686, 0.5904], ["Si", 0.8217, 0.1669, 0.593], ["C", 0.1681, 0.6675, 0.5756], ["C", 0.3335, 0.0009, 0.5783], ["C", 0.1646, 0.166, 0.5776], ["C", 0.3362, 0.5014, 0.5776], ["C", 0.5037, 0.8345, 0.5764], ["C", 0.4993, 0.3335, 0.5785], ["C", 0.6711, 0.6674, 0.5789], ["C", 0.8312, 0.0055, 0.5769], ["C", 0.6614, 0.1678, 0.5773], ["C", 0.8358, 0.5016, 0.5756], ["C", 0.003, 0.8382, 0.5769], ["C", 0.9965, 0.3304, 0.5784], ["Si", 0.1665, 0.6666, 0.5359], ["Si", 0.3332, 0.0001, 0.5371], ["Si", 0.1661, 0.166, 0.5369], ["Si", 0.3343, 0.5003, 0.5367], ["Si", 0.5012, 0.834, 0.5363], ["Si", 0.4997, 0.333, 0.5372], ["Si", 0.6676, 0.6664, 0.5372], ["Si", 0.8328, 0.0019, 0.5366], ["Si", 0.6653, 0.1664, 0.5367], ["Si", 0.8335, 0.5004, 0.536], ["Si", 0.0009, 0.8343, 0.5365], ["Si", 0.9984, 0.3319, 0.537], ["C", 0.1667, 0.5, 0.5231], ["C", 0.3333, 0.8333, 0.5231], ["C", 0.1667, 1.0, 0.5231], ["C", 0.3333, 0.3333, 0.5231], ["C", 0.5, 0.6667, 0.5231], ["C", 0.5, 0.1667, 0.5231], ["C", 0.6667, 0.5, 0.5231], ["C", 0.8333, 0.8333, 0.5231], ["C", 0.6667, 1.0, 0.5231], ["C", 0.8333, 0.3333, 0.5231], ["C", 0.0, 0.6667, 0.5231], ["C", 0.0, 0.1667, 0.5231], ["Si", 0.1667, 0.5, 0.4823], ["Si", 0.3333, 0.8333, 0.4823], ["Si", 0.1667, 1.0, 0.4823], ["Si", 0.3333, 0.3333, 0.4823], ["Si", 0.5, 0.6667, 0.4823], ["Si", 0.5, 0.1667, 0.4823], ["Si", 0.6667, 0.5, 0.4823], ["Si", 0.8333, 0.8333, 0.4823], ["Si", 0.6667, 1.0, 0.4823], ["Si", 0.8333, 0.3333, 0.4823], ["Si", 0.0, 0.6667, 0.4823], ["Si", 0.0, 0.1667, 0.4823], ["C", 0.1667, 0.6667, 0.4687], ["C", 0.3333, 0.0, 0.4687], ["C", 0.1667, 0.1667, 0.4687], ["C", 0.3333, 0.5, 0.4687], ["C", 0.5, 0.8333, 0.4687], ["C", 0.5, 0.3333, 0.4687], ["C", 0.6667, 0.6667, 0.4687], ["C", 0.8333, 0.0, 0.4687], ["C", 0.6667, 0.1667, 0.4687], ["C", 0.8333, 0.5, 0.4687], ["C", 0.0, 0.8333, 0.4687], ["C", 0.0, 0.3333, 0.4687], ["Si", 0.1667, 0.6667, 0.428], ["Si", 0.3333, 0.0, 0.428], ["Si", 0.1667, 0.1667, 0.428], ["Si", 0.3333, 0.5, 0.428], ["Si", 0.5, 0.8333, 0.428], ["Si", 0.5, 0.3333, 0.428], ["Si", 0.6667, 0.6667, 0.428], ["Si", 0.8333, 0.0, 0.428], ["Si", 0.6667, 0.1667, 0.428], ["Si", 0.8333, 0.5, 0.428], ["Si", 0.0, 0.8333, 0.428], ["Si", 0.0, 0.3333, 0.428], ["C", 1.0, 0.5, 0.4145], ["C", 0.1667, 0.8333, 0.4145], ["C", 0.0, 0.0, 0.4145], ["C", 0.1667, 0.3333, 0.4145], ["C", 0.3333, 0.6667, 0.4145], ["C", 0.3333, 0.1667, 0.4145], ["C", 0.5, 0.5, 0.4145], ["C", 0.6667, 0.8333, 0.4145], ["C", 0.5, 1.0, 0.4145], ["C", 0.6667, 0.3333, 0.4145], ["C", 0.8333, 0.6667, 0.4145], ["C", 0.8333, 0.1667, 0.4145], ["Si", 1.0, 0.5, 0.3737], ["Si", 0.1667, 0.8333, 0.3737], ["Si", 0.0, 0.0, 0.3737], ["Si", 0.1667, 0.3333, 0.3737], ["Si", 0.3333, 0.6667, 0.3737], ["Si", 0.3333, 0.1667, 0.3737], ["Si", 0.5, 0.5, 0.3737], ["Si", 0.6667, 0.8333, 0.3737], ["Si", 0.5, 1.0, 0.3737], ["Si", 0.6667, 0.3333, 0.3737], ["Si", 0.8333, 0.6667, 0.3737], ["Si", 0.8333, 0.1667, 0.3737], ["C", 0.1667, 0.6667, 0.3601], ["C", 0.3333, 0.0, 0.3601], ["C", 0.1667, 0.1667, 0.3601], ["C", 0.3333, 0.5, 0.3601], ["C", 0.5, 0.8333, 0.3601], ["C", 0.5, 0.3333, 0.3601], ["C", 0.6667, 0.6667, 0.3601], ["C", 0.8333, 0.0, 0.3601], ["C", 0.6667, 0.1667, 0.3601], ["C", 0.8333, 0.5, 0.3601], ["C", 0.0, 0.8333, 0.3601], ["C", 0.0, 0.3333, 0.3601], ["H", 0.1667, 0.6667, 0.337], ["H", 0.3333, 0.0, 0.337], ["H", 0.1667, 0.1667, 0.337], ["H", 0.3333, 0.5, 0.337], ["H", 0.5, 0.8333, 0.337], ["H", 0.5, 0.3333, 0.337], ["H", 0.6667, 0.6667, 0.337], ["H", 0.8333, 0.0, 0.337], ["H", 0.6667, 0.1667, 0.337], ["H", 0.8333, 0.5, 0.337], ["H", 0.0, 0.8333, 0.337], ["H", 0.0, 0.3333, 0.337], ["Si", 0.9994, 0.5006, 0.0009], ["Si", 0.1627, 0.8292, 0.0018], ["Si", 0.9963, 0.9917, 0.9986], ["Si", 0.162, 0.3305, 0.9974], ["Si", 0.3313, 0.6699, 0.9994], ["Si", 0.3296, 0.1606, 0.0], ["Si", 0.5002, 0.4998, 0.0065], ["Si", 0.673, 0.8305, 0.9966], ["Si", 0.4975, 0.0029, 0.9994], ["Si", 0.6711, 0.3327, 0.0004], ["Si", 0.836, 0.666, 0.001], ["Si", 0.8258, 0.1596, 0.0012], ["C", 0.1668, 0.6644, 0.0149], ["C", 0.3305, 0.9966, 0.0141], ["C", 0.1644, 0.1653, 0.0114], ["C", 0.331, 0.4992, 0.012], ["C", 0.5036, 0.8346, 0.0108], ["C", 0.4995, 0.331, 0.0124], ["C", 0.6673, 0.6653, 0.0138], ["C", 0.833, 0.9968, 0.0132], ["C", 0.6634, 0.1652, 0.0151], ["C", 0.8325, 0.4983, 0.0143], ["C", 0.9997, 0.8324, 0.0155], ["C", 0.9974, 0.3307, 0.0122], ["Si", 0.1666, 0.6666, 0.0547], ["Si", 0.3324, 0.9987, 0.0544], ["Si", 0.165, 0.1655, 0.0533], ["Si", 0.3323, 0.4999, 0.0544], ["Si", 0.5016, 0.8346, 0.0531], ["Si", 0.5002, 0.3326, 0.0547], ["Si", 0.6675, 0.6673, 0.0549], ["Si", 0.8329, 0.999, 0.0537], ["Si", 0.6661, 0.1661, 0.0548], ["Si", 0.8335, 0.4997, 0.0545], ["Si", 0.0003, 0.8335, 0.0548], ["Si", 0.9994, 0.3325, 0.0537], ["C", 0.1667, 0.5, 0.0677], ["C", 0.3333, 0.8333, 0.0677], ["C", 0.1667, 1.0, 0.0677], ["C", 0.3333, 0.3333, 0.0677], ["C", 0.5, 0.6667, 0.0677], ["C", 0.5, 0.1667, 0.0677], ["C", 0.6667, 0.5, 0.0677], ["C", 0.8333, 0.8333, 0.0677], ["C", 0.6667, 1.0, 0.0677], ["C", 0.8333, 0.3333, 0.0677], ["C", 0.0, 0.6667, 0.0677], ["C", 0.0, 0.1667, 0.0677], ["Si", 0.1667, 0.5, 0.1086], ["Si", 0.3333, 0.8333, 0.1086], ["Si", 0.1667, 1.0, 0.1086], ["Si", 0.3333, 0.3333, 0.1086], ["Si", 0.5, 0.6667, 0.1086], ["Si", 0.5, 0.1667, 0.1086], ["Si", 0.6667, 0.5, 0.1086], ["Si", 0.8333, 0.8333, 0.1086], ["Si", 0.6667, 1.0, 0.1086], ["Si", 0.8333, 0.3333, 0.1086], ["Si", 0.0, 0.6667, 0.1086], ["Si", 0.0, 0.1667, 0.1086], ["C", 0.1667, 0.6667, 0.1222], ["C", 0.3333, 0.0, 0.1222], ["C", 0.1667, 0.1667, 0.1222], ["C", 0.3333, 0.5, 0.1222], ["C", 0.5, 0.8333, 0.1222], ["C", 0.5, 0.3333, 0.1222], ["C", 0.6667, 0.6667, 0.1222], ["C", 0.8333, 0.0, 0.1222], ["C", 0.6667, 0.1667, 0.1222], ["C", 0.8333, 0.5, 0.1222], ["C", 0.0, 0.8333, 0.1222], ["C", 0.0, 0.3333, 0.1222], ["Si", 0.1667, 0.6667, 0.1629], ["Si", 0.3333, 0.0, 0.1629], ["Si", 0.1667, 0.1667, 0.1629], ["Si", 0.3333, 0.5, 0.1629], ["Si", 0.5, 0.8333, 0.1629], ["Si", 0.5, 0.3333, 0.1629], ["Si", 0.6667, 0.6667, 0.1629], ["Si", 0.8333, 0.0, 0.1629], ["Si", 0.6667, 0.1667, 0.1629], ["Si", 0.8333, 0.5, 0.1629], ["Si", 0.0, 0.8333, 0.1629], ["Si", 0.0, 0.3333, 0.1629], ["C", 1.0, 0.5, 0.1763], ["C", 0.1667, 0.8333, 0.1763], ["C", 0.0, 0.0, 0.1763], ["C", 0.1667, 0.3333, 0.1763], ["C", 0.3333, 0.6667, 0.1763], ["C", 0.3333, 0.1667, 0.1763], ["C", 0.5, 0.5, 0.1763], ["C", 0.6667, 0.8333, 0.1763], ["C", 0.5, 1.0, 0.1763], ["C", 0.6667, 0.3333, 0.1763], ["C", 0.8333, 0.6667, 0.1763], ["C", 0.8333, 0.1667, 0.1763], ["Si", 1.0, 0.5, 0.2171], ["Si", 0.1667, 0.8333, 0.2171], ["Si", 0.0, 0.0, 0.2171], ["Si", 0.1667, 0.3333, 0.2171], ["Si", 0.3333, 0.6667, 0.2171], ["Si", 0.3333, 0.1667, 0.2171], ["Si", 0.5, 0.5, 0.2171], ["Si", 0.6667, 0.8333, 0.2171], ["Si", 0.5, 1.0, 0.2171], ["Si", 0.6667, 0.3333, 0.2171], ["Si", 0.8333, 0.6667, 0.2171], ["Si", 0.8333, 0.1667, 0.2171], ["C", 0.1667, 0.6667, 0.2307], ["C", 0.3333, 0.0, 0.2307], ["C", 0.1667, 0.1667, 0.2307], ["C", 0.3333, 0.5, 0.2307], ["C", 0.5, 0.8333, 0.2307], ["C", 0.5, 0.3333, 0.2307], ["C", 0.6667, 0.6667, 0.2307], ["C", 0.8333, 0.0, 0.2307], ["C", 0.6667, 0.1667, 0.2307], ["C", 0.8333, 0.5, 0.2307], ["C", 0.0, 0.8333, 0.2307], ["C", 0.0, 0.3333, 0.2307], ["H", 0.1667, 0.6667, 0.2538], ["H", 0.3333, 0.0, 0.2538], ["H", 0.1667, 0.1667, 0.2538], ["H", 0.3333, 0.5, 0.2538], ["H", 0.5, 0.8333, 0.2538], ["H", 0.5, 0.3333, 0.2538], ["H", 0.6667, 0.6667, 0.2538], ["H", 0.8333, 0.0, 0.2538], ["H", 0.6667, 0.1667, 0.2538], ["H", 0.8333, 0.5, 0.2538], ["H", 0.0, 0.8333, 0.2538], ["H", 0.0, 0.3333, 0.2538], ["Si", 0.346, 0.9274, 0.8991], ["O", 0.8952, 0.7195, 0.6873], ["O", 0.7867, 0.1421, 0.9669], ["N", 0.7076, 0.8137, 0.9611], ["B", 0.5528, 0.382, 0.8436], ["B", 0.4121, 0.5944, 0.8097], ["B", 0.6323, 0.8047, 0.9352], ["O", 0.4923, 0.3207, 0.6607], ["O", 0.9768, 0.0184, 0.7869], ["B", 0.3462, 0.1992, 0.6566], ["N", 0.1225, 0.5214, 0.7028], ["N", 0.2467, 0.249, 0.6731], ["N", 0.1626, 0.7964, 0.6279], ["O", 0.2029, 0.7326, 0.7623], ["O", 0.792, 0.3378, 0.8217], ["O", 0.4285, 0.3508, 0.8596], ["O", 0.1381, 0.9424, 0.7645], ["B", 0.933, 0.1083, 0.8019], ["Si", 0.8374, 0.3619, 0.6414], ["B", 0.6507, 0.2505, 0.815], ["N", 0.9975, 0.293, 0.922], ["O", 0.5284, 0.0056, 0.7529], ["O", 0.776, 0.7713, 0.743], ["O", 0.1741, 0.7275, 0.8357], ["O", 0.5011, 0.6895, 0.9281], ["O", 0.7352, 0.1048, 0.8678], ["O", 0.3444, 0.6917, 0.6234], ["O", 0.9781, 0.9588, 0.9644], ["O", 0.4386, 0.3884, 0.7422], ["B", 0.8611, 0.8207, 0.9517], ["O", 0.699, 0.9068, 0.9137], ["O", 0.3093, 0.1627, 0.6269], ["O", 0.6954, 0.8535, 0.6254], ["O", 0.962, 0.0157, 0.7345], ["Si", 0.8913, 0.1248, 0.8586], ["O", 0.1759, 0.3407, 0.6245], ["O", 0.0699, 0.9581, 0.6784], ["O", 0.7248, 0.9633, 0.7474], ["O", 0.9991, 0.5242, 0.9659], ["O", 0.0094, 0.6703, 0.9189], ["B", 0.5037, 0.1517, 0.6839], ["O", 0.4563, 0.176, 0.7641], ["N", 0.8819, 0.8101, 0.9179], ["N", 0.3194, 0.6548, 0.8032], ["O", 0.0272, 0.3164, 0.6692], ["Si", 0.4274, 0.2344, 0.7339], ["O", 0.8252, 0.8799, 0.6675], ["O", 0.33, 0.0272, 0.9235], ["O", 0.2975, 0.7506, 0.674], ["O", 0.6117, 0.1418, 0.7955], ["Si", 0.2135, 0.9928, 0.6957], ["O", 0.2339, 0.4967, 0.9213], ["O", 0.1881, 0.8576, 0.7155], ["O", 0.9672, 0.7374, 0.8739], ["B", 0.7543, 0.6038, 0.6901], ["O", 0.405, 0.4825, 0.7933], ["N", 0.4951, 0.0362, 0.962], ["N", 0.8569, 0.6829, 0.9648], ["O", 0.9492, 0.2368, 0.7941], ["B", 0.5318, 0.1074, 0.7707], ["O", 0.0647, 0.8986, 0.8291], ["Si", 0.1102, 0.0737, 0.754], ["Si", 0.1155, 0.8005, 0.7467], ["N", 0.493, 0.9797, 0.6291], ["Si", 0.9312, 0.9123, 0.817], ["B", 0.3808, 0.0645, 0.9504], ["B", 0.65, 0.0982, 0.89], ["B", 0.003, 0.4144, 0.6837], ["O", 0.48, 0.7678, 0.7552], ["O", 0.2962, 0.5275, 0.6684], ["O", 0.6802, 0.3199, 0.9651], ["B", 0.5558, 0.4582, 0.6514], ["Si", 0.329, 0.8173, 0.6408], ["N", 0.2401, 0.133, 0.7217], ["Si", 0.3114, 0.6695, 0.7661], ["Si", 0.1087, 0.8147, 0.8528], ["O", 0.7898, 0.7532, 0.814], ["N", 0.2543, 0.506, 0.749], ["O", 0.9826, 0.2959, 0.8498], ["Si", 0.0018, 0.6698, 0.9534], ["O", 0.5133, 0.6503, 0.8313], ["O", 0.1987, 0.2319, 0.7704], ["N", 0.9945, 0.5128, 0.6268], ["B", 0.0174, 0.6626, 0.6298], ["B", 0.2961, 0.2655, 0.8509], ["O", 0.9347, 0.0445, 0.8829], ["O", 0.6159, 0.1442, 0.6705], ["Si", 0.321, 0.3996, 0.7632], ["B", 0.2161, 0.2372, 0.7025], ["B", 0.6245, 0.0938, 0.6433], ["O", 0.3353, 0.146, 0.9652], ["O", 0.5475, 0.2697, 0.8289], ["B", 0.8193, 0.673, 0.7357], ["O", 0.1499, 0.8104, 0.9667], ["N", 0.8762, 0.031, 0.8281], ["B", 0.1874, 0.6332, 0.8177], ["O", 0.7, 0.3684, 0.6257], ["O", 0.9596, 0.9855, 0.6251], ["Si", 0.3397, 0.6605, 0.9308], ["O", 0.1643, 0.3427, 0.9626], ["O", 0.724, 0.5592, 0.7183], ["N", 0.3545, 0.0734, 0.6735], ["N", 0.7157, 0.1898, 0.9156], ["B", 0.9308, 0.853, 0.6772], ["O", 0.316, 0.6743, 0.965], ["O", 0.6633, 0.5193, 0.8442], ["O", 0.3139, 0.7732, 0.912], ["B", 0.1306, 0.3765, 0.9354], ["B", 0.9513, 0.7403, 0.9037], ["Si", 0.6652, 0.1699, 0.9513], ["O", 0.7278, 0.7769, 0.8679], ["B", 0.8271, 0.9099, 0.6389], ["B", 0.5802, 0.9108, 0.7522], ["O", 0.1611, 0.3131, 0.7166], ["B", 0.244, 0.6076, 0.6814], ["O", 0.876, 0.411, 0.676], ["O", 0.5331, 0.2224, 0.7107], ["Si", 0.9469, 0.3459, 0.8192], ["Si", 0.1903, 0.358, 0.6584], ["Si", 0.8148, 0.8852, 0.8948], ["N", 0.7771, 0.1791, 0.6303], ["O", 0.9438, 0.6822, 0.7463], ["B", 0.8663, 0.2494, 0.9171], ["O", 0.8961, 0.6781, 0.6248], ["O", 0.0628, 0.5075, 0.8116], ["O", 0.5083, 0.4997, 0.6274], ["O", 0.2398, 0.9203, 0.8739], ["B", 0.1768, 0.4487, 0.7223], ["O", 0.172, 0.1931, 0.8425], ["O", 0.5067, 0.0132, 0.8865], ["B", 0.8205, 0.9149, 0.7417], ["O", 0.6671, 0.5633, 0.6671], ["Si", 0.6712, 0.6749, 0.8398]]}, "definitions": "The barrier for holes is the channel's valence edge less the insulator's, and that for electrons is the insulator's conduction edge less the channel's. By our own rule, the glass's valence edge passes over one filled level for every 20 anions, which in oxides usually puts it 0.2 to 0.7 eV under the highest, and with nitrogen can put it further. Its conduction edge passes over up to as many empty levels that are spread over fewer than ten atoms.", "run_times": ["r²SCAN and HSE06 on the channel's crystal (8 atoms): 8 s on 16 vCPUs (Intel Xeon).", "melt, quench and vibrations of the glass with PET-MAD, 6 runs (127 atoms): 1,060 to 2,580 s each on 4 vCPUs (AMD EPYC, Intel Xeon).", "r²SCAN relaxation of the glass in the DFT code, 6 runs (127 atoms): 140 to 562 s each on 16 vCPUs (AMD EPYC, Intel Xeon).", "levels of the glass in the DFT code, once with HSE06 and twice with dielectric-dependent PBE0, 6 runs (127 atoms): 195 to 533 s each on 16 vCPUs (AMD EPYC, Intel Xeon).", "melt and quench of the insulator on the channel with PET-MAD, 10 runs (301 atoms): 1,442 to 1,920 s each on 16 vCPUs (AMD EPYC).", "r²SCAN relaxation of the stack in the DFT code, 10 runs (397 atoms): 158 to 497 s each on 16 vCPUs (AMD EPYC, Intel Xeon)."]}